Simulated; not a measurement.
{"formula": "La3PdSi2", "space_group": "Pnma", "property": "electric field gradients and quadrupole couplings", "method": {"name": "r²SCAN", "program": "our DFT code", "known_error": "In our tests on 74 crystals, none a known magnet or with a U, 83 quadrupole couplings lay typically 10% from the measured ones, but small ones can be far off, and in four salts with nearly degenerate d orbitals Fe's Mössbauer splittings were mostly 1.6 to 3 times too large."}, "notes": ["The gradients are for atoms at rest. Vzz is the tensor's principal value of largest size. A coupling is the size of eQVzz/h, for the isotope's tabulated quadrupole moment Q (Stone, IAEA, INDC(NDS)-0833, 2021). A site's number counts its element's sites in the structure's order.", "The gradient at Pd is what is left of large parts that cancel. In our repeats of gradients over 0.3 × 10²¹ V/m² that passed our other checks, our DFT code's and VASP's sizes differed by over a quarter at 3 of 36 sites of Pd and 12 of 55 of Pt.", "The gradients are those of the magnetic state, whose order, uneven filling of the orbitals or slight distortion can give a site a gradient or an asymmetry that the structure's symmetry forbids. Where it makes a site's atoms differ, the largest is given. An NQR line leaves out the hyperfine field of that order, which would split it."], "caution": "Some of these results are doubtful; see the notes after them.", "structure": {"cell": {"a": 12.065, "b": 4.433, "c": 12.104}, "sites": [["La", "4c", 0.0578, 0.25, 0.1285], ["La", "4c", 0.2132, 0.25, 0.8075], ["La", "4c", 0.3798, 0.25, 0.0575], ["Pd", "4c", 0.1259, 0.25, 0.3715], ["Si", "4c", 0.3062, 0.25, 0.4949], ["Si", "4c", 0.4761, 0.25, 0.8132]], "relaxed_in": "r²SCAN", "starting_structure": "a calculated one from the Alexandria database"}, "values": {"sites": {"La1": {"Vzz_1e21_V_per_m2": 8.83, "asymmetry": 0.43, "Vzz_axis": "towards a neighbouring Si", "isotope": "139La", "quadrupole_coupling_size_MHz": 44.0, "highest_NQR_line_MHz": 9.24}, "La2": {"Vzz_1e21_V_per_m2": 7.63, "asymmetry": 0.99, "isotope": "139La", "quadrupole_coupling_size_MHz": 38.0, "highest_NQR_line_MHz": 7.28}, "La3": {"Vzz_1e21_V_per_m2": 11.4, "asymmetry": 0.07, "Vzz_axis": "at 68° to its shortest bond (to Pd)", "isotope": "139La", "quadrupole_coupling_size_MHz": 56.5, "highest_NQR_line_MHz": 12.1}, "Pd": {"Vzz_1e21_V_per_m2": 21.4, "asymmetry": 0.24, "isotope": "105Pd", "quadrupole_coupling_size_MHz": 341, "highest_NQR_line_MHz": 101}, "Si1": {"Vzz_1e21_V_per_m2": -1.96, "asymmetry": 0.59}, "Si2": {"Vzz_1e21_V_per_m2": 1.67, "asymmetry": 0.19}}}, "ground_state": {"method": "r²SCAN", "program": "our DFT code", "energy_above_hull_meV_per_atom": 1, "magnetic_order": "ferromagnetic", "kind_of_order_is_decided_in_this_method": false}, "notes_on_the_results": {"notes": ["At Pd, Si1 and Si2, a coarser mesh of k-points may change the gradient by up to a quarter, or by 0.04 × 10²¹ V/m² where it is small.", "Where the asymmetry is near 1, Vzz's sign and axis say little.", "The remaining notes are on the crystal's structure and ground state.", "The magnetic order is undecided, since a rougher run with opposed spins, which are slight within the atomic spheres, ended near or below parallel spins and wasn't followed up. DFT often gives a metal weak moments that the real one lacks, so this one's may not be real."]}, "run_times": {"this_property": ["Our DFT code, r²SCAN single point with electric field gradients, 2 runs (24 atoms, spin-polarised): 1.7 min (144 k-points) and 3.0 min (288 k-points) on 16 vCPUs (AMD EPYC)."]}}